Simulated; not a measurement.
{"formula": "TiVMn2", "space_group": "P4/mmm", "property": "dilute substitutional solute", "of": {"solute": "Ca"}, "method": {"name": "r²SCAN supercell, relaxed in a fixed cell and corrected for its strain", "program": "dft", "known_error": "In pure non-magnetic metals, plain r²SCAN missed 22 measured heats of solution by 0.13 eV on average and up to 0.5, 32 changes of volume by 0.6 Å³ and up to 3.8, with transition metals' the worst, and 18 bindings with a vacancy by 0.07 eV and up to 0.2, and all three heats at saturation were 0.3 to 0.7 eV too high; no compound was checked; no magnet was checked in this functional."}, "notes": ["The remaining notes are on the crystal's structure and ground state.", "r²SCAN can give a metal moments that are too large, or that the real one lacks, and can choose the wrong order."], "structure": {"cell": {"a": 2.973, "c": 6.077}, "sites": [["Ti", "1a", 0, 0, 0], ["V", "1b", 0, 0, 0.5], ["Mn", "2h", 0.5, 0.5, 0.2622]], "relaxed_in": "r²SCAN", "starting_structure": "a calculated one from the Open Quantum Materials Database"}, "values": {"replaces": "Ti", "heat_of_solution_from_its_element_eV": 2.83, "chemical_potential_of_the_replaced_atom_for_that_heat_from_its_element_eV": -0.21, "heat_of_solution_at_saturation_eV": 2.83, "change_of_volume_Å3_per_solute_atom": 40.6}, "ground_state": {"method": "r²SCAN", "program": "dft", "energy_above_hull_meV_per_atom": 6, "magnetic_order": "ferrimagnetic"}, "notes_on_the_results": {"notes": ["One atom of Ca took the place of one of Ti or V or Mn in a ferrimagnetic supercell of 64 atoms that repeats every 10.4 Å, and the atoms were relaxed in the fixed cell. Each of three unlike sites was calculated.", "Its heat of solution on Ti is 2.83 eV, counted from fcc Ca (space group Fm-3m). That is for the growth of the host that favours the solute most, with a chemical potential, counted from the element at 0 K, of −0.21 eV for Ti, in equilibrium with solid Ti₂VMn₃ from Alexandria, solid TiV₂Mn₃ from OQMD and solid TiMn₂ from the Materials Project. The heat would be 3.09 eV on V and 3.44 eV on Mn, in the growth that favours each. So those differences needn't be site preferences. The Ca prefers the site of Ti to that of V by 0.27 eV where the host is grown poorest in Ti or V or Mn. None of the compounds of Ca that were calculated would form first in that growth, so the heat at saturation is the same. The higher the heat at saturation, the less dissolves.", "With the Ca on Ti, relaxing moves the nearest atoms: 8 Mn by 0.12 Å outwards; 4 Ti by 0.06 Å outwards; 2 V by 0.06 Å outwards. The Ca stays on the site, and as nearest neighbours has 8 Mn at 2.75 Å, 4 Ti at 3.03 Å and 2 V at 3.10 Å. By the cell's stress and the host's bulk modulus, each atom of Ca would swell the crystal by 40.6 Å³, or 302% of a mean atom's volume. For the fixed cell's strain, 0.21 eV has been taken off its energy there. For a large misfit, larger cells changed the heats by up to 0.2 eV in our three tests, and may change them by more. The Ca has next to no moment. It changes the crystal's net moment by +3.25 μB.", "On V the Ca would change the volume by +39.3 Å³, has next to no moment, and has 8 Mn at 2.68 Å, 4 V at 3.02 Å and 2 Ti at 3.08 Å. On Mn it would change the volume by +46.2 Å³, has a moment of 0.23 μB against the host's, and has 4 V at 2.73 Å, 4 Ti at 2.77 Å and 6 Mn at 3.02 to 3.14 Å.", "No site between the atoms was calculated. Each cell was relaxed again after the Ca had been pushed 0.3 Å off its place, so that no symmetry could hold it. That gained no more than 0.02 eV. A lower form may still have been missed. Zero-point motion and the entropy of vibrations are left out."]}, "run_times": {"this_property": ["Choice of a supercell: 3 s on 16 vCPUs (AMD EPYC).", "r²SCAN single point, 3 runs (4 atoms, 3,072 k-points, spin-polarised): 33 to 38 s each on 4 vCPUs (Intel Xeon), summing to 1.8 min.", "r²SCAN single point, 3 runs (64 atoms, 192 k-points, spin-polarised): 3.3 to 8.6 min each on 16 vCPUs (Intel Xeon), summing to 15 min.", "r²SCAN relaxation in a fixed cell, 9 runs (64 atoms, 3×3×3 k-mesh, spin-polarised): from 73 s (4 steps) to 12 min (5 steps) on 16 vCPUs, summing to 38 min.", "Together these used 15 vCPU-hours.", "Its runs, timed or not, include those on the perfect crystal, but not any shared ones behind its elements' energies and its competing phases."]}}